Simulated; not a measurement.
{"formula": "Ba8Bi4OF2", "space_group": "I4/mmm", "property": "surface energy and band edges", "of": {"face": "(1 0 3)", "termination": "half a plane of BaO, with Ba at 0.10 Å beneath it as cut"}, "method": {"name": "r²SCAN+rVV10 on a slab", "program": "dft"}, "notes": ["The cut leaves half of one plane on each side, and a face that ends in a whole plane can have very different values.", "The slab is bare and stoichiometric. A learned potential (PET-OMat) chose its cut and starting positions, from which r²SCAN+rVV10 relaxed it, with its middle held.", "The values leave out spin–orbit coupling.", "The remaining notes are on the crystal's structure and ground state.", "Without spin–orbit coupling, the gap in r²SCAN+rVV10 of a compound of Pb, Bi or Po can be far wider than the real one, as it is in PbTe and Bi₂Te₃.", "With spin–orbit coupling a gap in r²SCAN+rVV10 is usually too narrow, so it needn't be nearer the real one than the gap without."], "caution": "Some of these results are doubtful; see the notes after them.", "structure": {"cell": {"a": 5.23, "c": 38.302}, "sites": [["Ba", "4c", 0, 0.5, 0], ["Ba", "4d", 0, 0.5, 0.25], ["Ba", "4e", 0, 0, 0.0836], ["Ba", "4e", 0, 0, 0.3404], ["Bi", "4e", 0, 0, 0.1787], ["Bi", "4e", 0, 0, 0.4329], ["O", "2a", 0, 0, 0], ["F", "4e", 0, 0, 0.2714]], "relaxed_in": "r²SCAN+rVV10", "starting_structure": "a calculated one, made by putting other elements into a structure from the Materials Project or the Crystallography Open Database and relaxing it with the learned potential PET-OMat", "slab": {"atoms": 150, "thickness_A": 24.2, "surface_cell": {"a": 5.23, "b": 41.39, "gamma": 90.0}}}, "values": {"surface_energy_J_per_m2": null, "ionisation_energy_eV": null, "electron_affinity_eV": null}, "ground_state": {"method": "r²SCAN+rVV10", "program": "dft", "energy_above_hull_meV_per_atom": 7, "magnetic_order": "none"}, "notes_on_the_results": {"notes": ["More than 3.5 Å below the face, neighbouring atoms move 0.6 Å against each other as the slab relaxes, so it may no longer be a piece of this crystal. So its figures are unreliable, and none is given as a value.", "The cut breaks 11.1 Ba–Bi (3.67 to 3.78 Å), 3.7 Ba–F (2.64 to 2.74 Å) and 1.8 Ba–O (2.61 to 3.20 Å) bonds per nm², for the two new faces together."], "on_the_method": {"known_error": "None applies, since it gives no value."}}, "run_times": {"this_property": ["The learned potential PET-OMat, first guess at the structure, which DFT may not use (15 atoms): 8 s on 4 vCPUs (Intel Xeon).", "The learned potential PET-OMat, screening and relaxations of candidate slabs, 4 runs: from 74 s (at most 128 atoms, 1 face) to 5.5 min (at most 128 atoms, 13 faces) on 16 vCPUs, summing to 9.6 min.", "r²SCAN+rVV10 single point, 19 runs: from 15 s (30 atoms, 42 k-points) to 18 min (75 atoms, 33 k-points, cell with vacuum) on 16 vCPUs, summing to 41 min.", "r²SCAN+rVV10 single point, 5 runs (15 atoms): from 18 s (16 k-points, cell with vacuum) to 52 s (84 k-points) on 4 vCPUs, summing to 2.6 min.", "r²SCAN+rVV10 relaxation in a fixed cell, 11 runs (cell with vacuum): from 12 s (15 atoms, 25 k-points, 6 steps) to 11 min (75 atoms, 10 k-points, 9 steps) on 16 vCPUs, summing to 32 min.", "r²SCAN+rVV10 single point with band energies, 5 runs (cell with vacuum): from 63 s (30 atoms, 121 k-points, bands at 17 k-points) to 22 min (150 atoms, 6 k-points, bands at 13 k-points) on 16 vCPUs, summing to 35 min.", "r²SCAN+rVV10 single point with band energies, 2 runs (15 atoms, bands at 1 k-point): 10 s (25 k-points) and 12 s (49 k-points) on 4 vCPUs (AMD EPYC).", "HSE06 single point with band energies (15 atoms, 25 k-points, bands at 1 k-point): 30 s on 16 vCPUs (AMD EPYC).", "HSE06 single point, 3 runs (cell with vacuum): from 36 s (15 atoms, 16 k-points) to 6.0 min (60 atoms, 4 k-points) on 16 vCPUs, summing to 8.3 min.", "Together these used 34 vCPU-hours.", "These runs were for 5 cuts of its faces together."]}}